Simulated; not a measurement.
{"formula": "Cs7Fe4F15", "space_group": "P2_1/c", "property": "Bader charges", "method": {"name": "r²SCAN+U (U = 2.5 eV on Fe), with Bader's analysis of the density", "program": "our DFT code", "known_error": "In our tests on over 100 crystals, our DFT code's and VASP's mean charges of an element differed by 0.01 e in the median, and by about 0.3 e at most, in perchlorates, where our DFT code's match a calculation with all the electrons."}, "notes": ["A Bader charge is not an oxidation state: in a salt it's usually smaller, and in an alloy it also counts how the atoms share the space.", "Our own script averages the atoms' charges, and gives any maximum of the density on a bond between two like atoms of a non-metal or metalloid to those atoms.", "The remaining notes are on the crystal's structure and ground state.", "In our tests on five chlorides and bromides, the gap in r²SCAN with a U was up to 1.5 eV too narrow. We have tested no fluoride, whose gap may be several eV too narrow.", "r²SCAN+U can choose the wrong magnetic order, or give one to a crystal that really has none."], "values": {"mean_charges_e": {"Cs": 0.91, "Fe": 1.56, "F": -0.84}, "mean_basin_volumes_Å3": {"Cs": 34.3, "Fe": 9.6, "F": 15.3}}, "structure": {"cell": {"a": 7.822, "b": 11.065, "c": 11.89, "beta": 92.39}, "sites": [["Cs", "2a", 0, 0, 0], ["Cs", "4e", 0.1582, 0.1511, 0.3039], ["Cs", "4e", 0.3281, 0.0021, 0.6686], ["Cs", "4e", 0.4996, 0.1805, 0.0275], ["Fe", "4e", 0.0771, 0.6647, 0.929], ["Fe", "4e", 0.2634, 0.672, 0.7271], ["F", "2c", 0, 0, 0.5], ["F", "4e", 0.0248, 0.6031, 0.7546], ["F", "4e", 0.1499, 0.2366, 0.5598], ["F", "4e", 0.1706, 0.7362, 0.0825], ["F", "4e", 0.1739, 0.6834, 0.3351], ["F", "4e", 0.3105, 0.591, 0.8972], ["F", "4e", 0.3365, 0.5204, 0.6408], ["F", "4e", 0.4933, 0.7439, 0.726]], "relaxed_in": "r²SCAN+U (U = 2.5 eV on Fe)", "starting_structure": "a measured one from the Crystallography Open Database"}, "ground_state": {"method": "r²SCAN+U", "program": "our DFT code", "energy_above_hull_meV_per_atom": 9, "magnetic_order": "antiferromagnetic"}, "run_times": {"this_property": ["Our DFT code, r²SCAN+U single point with Bader charges (52 atoms, 40 k-points, spin-polarised): 9.4 min on 16 vCPUs (Intel Xeon)."]}}